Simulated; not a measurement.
{"formula": "W3Fe3N", "space_group": "Fd-3m", "property": "surface energy and work function", "of": {"face": "(1 0 0)", "terminations": ["Fe2N2, with 2 Fe at 0.48 Å beneath it as cut", "2 Fe, with W at 0.32 Å beneath it as cut"]}, "method": {"name": "r²SCAN on a slab", "program": "dft", "known_error": "In our r²SCAN tests on four faces of Fe and Ni, work functions were 0.25 to 1.0 eV too low, and Fe's mean surface energy matched measurement; other magnets' are untested."}, "notes": ["The slab was started in the crystal's magnetic order, and no other was tried at the face.", "The surface stress is rough: in our test on one face of a metal, it went from 0.8 to 1.9 N/m with the mesh and the thickness.", "The moments are sizes, for each element's outermost atoms, however deep those lie. Each is within a sphere whose radius is about 0.4 of its atom's shortest bond, so a change in that bond at the face changes the value by that alone.", "The cut breaks 29.1 W–Fe (2.67 to 2.79 Å), 19.4 W–W (2.91 to 3.10 Å), 9.7 Fe–Fe (2.40 Å) and 9.7 W–N (2.12 Å) bonds per nm², for the two new faces together.", "The slab's two sides differ, so its energy and stress are their means, and any pair of numbers is in the order of the terminations.", "The slab is bare and stoichiometric. A learned potential (PET-OMat) chose its cut and starting positions, from which r²SCAN relaxed it, with its middle held. A reconstruction may have been missed, and no other thickness was tried.", "The values leave out spin–orbit coupling.", "The remaining notes are on the crystal's structure and ground state.", "r²SCAN can give a metal moments that are too large, or that the real one lacks, and can choose the wrong order.", "r²SCAN puts the magnetic metals Cr, Fe and Co too low in energy beside many of their compounds, so this crystal's energy above the hull may be too high."], "values": {"mean_surface_energy_J_per_m2": 2.9, "work_function_eV": [4.23, 4.64], "mean_tensile_surface_stress_averaged_over_directions_N_per_m": 2.3, "outer_atoms_move_out_from_slab_middle_A": [{"Fe": -0.16, "N": -0.31}, {"Fe": 0.07}], "moment_within_spheres_of_topmost_atoms_μB": [{"Fe": 2.99}, {"Fe": 3.06}], "their_moment_within_spheres_in_the_crystal_μB": [{"Fe": 2.57}, {"Fe": 2.69}]}, "structure": {"origin_choice": 2, "cell": {"a": 11.128}, "sites": [["W", "48f", 0.4282, 0.125, 0.125], ["Fe", "16c", 0, 0, 0], ["Fe", "32e", 0.2069, 0.2069, 0.2069], ["N", "16d", 0.5, 0.5, 0.5]], "relaxed_in": "r²SCAN", "starting_structure": "a calculated one from the Materials Project", "slab": {"atoms": 56, "thickness_A": 11.1, "surface_cell": {"a": 7.87, "b": 7.87, "gamma": 90.0}}}, "ground_state": {"method": "r²SCAN", "program": "dft", "energy_above_hull_meV_per_atom": 92, "magnetic_order": "ferromagnetic"}, "notes_on_the_results": {"notes": ["Another cut of this face gives 2.92 J/m², as the mean of its two sides.", "Another cut of this face gives 2.91 J/m²."]}, "run_times": {"this_property": ["The learned potential PET-OMat, first guess at the structure, which DFT may not use (28 atoms): 9 s on 4 vCPUs (AMD EPYC).", "The learned potential PET-OMat, screening and relaxations of candidate slabs, 3 runs (at most 96 atoms): from 51 s to 94 s (both of those: 1 face) on 16 vCPUs (Intel Xeon), summing to 3.9 min.", "r²SCAN relaxation in a fixed cell, 5 runs (spin-polarised, cell with vacuum): from 2.4 min (56 atoms, 25 k-points, 7 steps) to 7.0 min (84 atoms, 20 k-points, 6 steps) on 16 vCPUs (AMD EPYC), summing to 20 min.", "r²SCAN relaxation in a fixed cell (56 atoms, 25 k-points, spin-polarised, cell with vacuum, 8 steps): 10 s on one H100 GPU.", "r²SCAN single point, 3 runs (spin-polarised): from 4.7 min (56 atoms, 49 k-points, cell with vacuum) to 16 min (28 atoms, 539 k-points) on 4 vCPUs, summing to 27 min.", "r²SCAN single point, 3 runs (spin-polarised): from 8 s (56 atoms, 49 k-points, cell with vacuum) to 11 s (84 atoms, 35 k-points, cell with vacuum) on one H100 GPU, summing to 29 s.", "r²SCAN single point, 3 runs (spin-polarised, cell with vacuum): from 3.4 min (56 atoms, 49 k-points) to 15 min (84 atoms, 35 k-points) on 16 vCPUs, summing to 22 min.", "Together these used 14 vCPU-hours and 38 s of an H100.", "These runs were for 6 cuts of its faces together."]}}